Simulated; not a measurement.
{"material": "amorphous SiO₂/largely crystalline HfO₂ with an oxide layer of 75% Ra and 25% Ta", "family": "dipole layers between amorphous silica and largely crystalline hafnia", "design": {"dopant": "Ra", "codopant": "Ta", "share": 25}, "added_cations_1e14_per_cm2": {"Ra": 5.44, "Ta": 1.81}, "method": "Learned potentials made this structure. NEP89 quenched the two films, and PET-MAD relaxed them, and then, with every mass set to 25 u, melted the middle of the stack at 5000 K, held it at 3200 K for 4.5 ps, cooled it to 1400 K in 9 ps and then to 100 K, and relaxed it. r²SCAN at 500 eV (PAW, Γ point, dipole correction) then relaxed it for up to 12 steps, towards 0.12 eV/Å. Atoms tagged 0 stayed where the potentials put them, and those tagged 2 moved as one body. The undoped stacks' and crystalline oxides' values were calculated beforehand in the DFT code, with the same PAW files. A threshold shift is the vacuum step of a blank, which is the same stack with a layer of HfO₂, less this stack's.", "check_against_measurements": "This method missed its check: for six elements, differences between mean shifts were 0.32 V off, where 0.25 was allowed and predicting no change gives 0.44. That supports a large change's direction, and not its size. The other quantities are unchecked. No measured shift was compared for Ra.", "limits": "There is no silicon channel, gate metal or fixed charge, and the layer was put at the interface by hand. The potentials have no explicit long-range electrostatics. PET-MAD's energies favour large dipoles more than r²SCAN's do, so it probably exaggerates differences between layers. The slab's free faces can set its gap. The melt's height is fixed by an assumed volume for each oxide, which the added thickness mostly repeats.", "note": "This is one small glass. Its step scatters from glass to glass by 0.6 to 1.2 V, depending on the layer, so only the mean of many is a prediction. A state's shares are as the DFT code divides it among the atoms, and another division would give other shares.", "zero_of_the_shifts": "The blank only adds HfO₂ to HfO₂, which should shift nothing, yet its vacuum step lies 0.26 ± 0.05 V from that of the stack with no layer, for an unknown cause. So the zero of these shifts is unsure by about that much, and those from the blank were mostly more negative than the measured ones.", "threshold_shift_of_all_cells_V": {"mean": -0.951, "standard_error": 0.089, "cells": 128, "mean_from_the_stack_with_no_layer": -0.686}, "r2SCAN": {"vacuum_step_hafnia_less_silica_eV": -1.344, "slab_gap_eV": 3.94, "highest_filled_state_shares": {"O": 0.92, "Si": 0.0, "Hf": 0.04, "Ra": 0.04, "Ta": 0.0}, "lowest_empty_state_shares": {"O": 0.41, "Si": 0.0, "Hf": 0.56, "Ra": 0.0, "Ta": 0.03}, "threshold_shift_V": -0.655, "largest_force_left_eV_per_angstrom": 0.112, "dopants": {"Ra": {"effective_coordination_number": 5.36, "oxygen_bond_angstrom": 2.773, "share_of_its_oxygens_on_Si": 0.4, "share_of_its_oxygens_on_Hf": 0.63}, "Ta": {"effective_coordination_number": 4.57, "oxygen_bond_angstrom": 1.919, "share_of_its_oxygens_on_Si": 0.0, "share_of_its_oxygens_on_Hf": 0.8}}, "Si_O_Si_bridges": 44, "oxygens_on_one_Si": 8, "O_O_bonds": 0}, "HSE06_on_that_structure": {"vacuum_step_hafnia_less_silica_eV": -1.463, "slab_gap_eV": 4.92}, "structure_from_the_learned_potentials": {"cell_angstrom": [10.5, 10.5, 30.0], "elements": "O O O O Si O O Si O O O Si O O Si O O Si O O O O O O O O O O Si O Si O Si O O Si O Si O O O O Si O Si O O Si O O Si Si Si O O Si O O O O O Si Si O Si Si O Si Si Si O O O O O O O O O O O Hf Hf O Hf Hf O O O O O O O O O O O O O Hf O Hf O Hf O O O Hf O O O O Hf O O O O O Hf O Hf O Hf Hf Hf Hf Hf Hf Hf Hf O O O Hf Hf O O Hf O O O Hf O Hf O Ra Ra O O Ta O Ra Ra O O Ta O Ra Ra O O O O", "tags": "1011110101001111001100110100100110001000100101010101011100000001010010011121111122212121112221212222221212111222111122121121111121221222222211121111111111111111111", "positions_angstrom": [[1.141, 1.909, 9.966], [8.316, 8.392, 5.516], [6.294, 3.988, 10.629], [3.364, 9.739, 13.393], [5.023, 4.126, 13.498], [8.145, 7.518, 12.44], [6.318, 6.711, 5.337], [5.7, 2.612, 11.211], [1.421, 1.264, 5.591], [6.456, 10.241, 10.51], [6.534, 1.057, 6.016], [5.37, 5.598, 6.029], [3.974, 9.699, 10.252], [4.293, 5.393, 9.85], [7.418, 0.268, 11.697], [10.447, 2.383, 12.155], [9.181, 1.003, 5.657], [1.27, 0.757, 8.888], [9.016, 0.229, 11.461], [9.574, 3.589, 9.879], [0.269, 9.429, 5.792], [5.67, 9.144, 5.824], [6.983, 10.346, 13.201], [3.119, 7.528, 9.004], [2.613, 5.385, 7.632], [6.515, 6.688, 10.568], [7.86, 4.992, 8.193], [8.038, 2.604, 7.374], [5.579, 5.426, 10.827], [3.978, 0.631, 5.792], [2.709, 4.539, 6.248], [9.094, 6.119, 10.213], [2.669, 8.76, 9.963], [3.137, 3.019, 6.545], [5.168, 0.045, 8.089], [8.206, 8.943, 8.416], [1.451, 9.744, 9.51], [0.126, 0.5, 6.175], [1.202, 4.577, 5.656], [2.591, 0.856, 7.961], [3.865, 4.408, 14.533], [9.595, 8.329, 7.838], [6.825, 8.054, 6.098], [5.14, 5.443, 12.44], [2.78, 1.459, 6.46], [4.948, 1.73, 10.104], [8.992, 4.563, 5.854], [8.08, 7.225, 10.883], [10.44, 6.802, 5.863], [7.023, 1.893, 11.881], [10.389, 5.257, 6.336], [1.972, 9.125, 12.859], [3.793, 6.082, 8.473], [1.301, 8.07, 13.855], [1.324, 4.36, 11.126], [10.079, 0.855, 12.552], [3.939, 5.173, 5.36], [8.042, 10.459, 7.851], [7.034, 8.044, 7.727], [0.086, 0.824, 7.787], [4.993, 6.322, 7.43], [9.786, 8.22, 6.222], [7.77, 4.099, 6.844], [8.252, 8.588, 9.982], [9.235, 4.966, 9.063], [5.11, 0.168, 9.677], [6.305, 4.276, 6.185], [5.329, 0.082, 6.466], [0.402, 3.154, 10.743], [7.97, 1.132, 6.739], [10.423, 5.112, 7.971], [2.235, 8.244, 11.459], [8.295, 2.445, 15.857], [2.068, 1.723, 19.235], [5.757, 7.083, 24.609], [9.748, 7.01, 20.94], [4.584, 3.548, 21.067], [10.037, 8.709, 18.906], [1.87, 3.606, 20.929], [10.12, 0.064, 20.878], [8.519, 1.831, 22.846], [1.799, 8.828, 24.235], [4.386, 0.08, 23.136], [7.277, 0.207, 20.806], [9.633, 3.581, 23.136], [5.848, 5.208, 20.493], [5.798, 5.326, 22.653], [9.266, 6.427, 17.026], [5.976, 1.038, 15.553], [4.567, 4.962, 18.913], [8.199, 7.077, 24.661], [2.947, 0.079, 24.659], [3.27, 5.33, 22.847], [4.629, 2.063, 18.968], [0.506, 7.081, 24.607], [9.784, 1.693, 18.809], [5.757, 3.579, 24.61], [0.549, 8.827, 22.65], [2.947, 3.579, 24.663], [1.799, 5.329, 24.235], [8.198, 0.078, 24.659], [7.051, 8.828, 24.236], [6.833, 0.836, 18.439], [1.8, 1.827, 24.235], [5.065, 7.146, 20.897], [0.548, 5.33, 22.649], [2.21, 9.391, 19.513], [0.722, 8.595, 20.533], [3.956, 0.149, 17.037], [3.27, 1.83, 22.846], [8.521, 8.828, 22.846], [8.519, 5.33, 22.845], [8.789, 6.983, 18.989], [7.085, 6.007, 19.145], [6.972, 3.497, 20.076], [1.8, 6.898, 20.341], [8.198, 3.58, 24.662], [5.797, 1.821, 22.653], [9.909, 1.576, 16.747], [0.547, 1.82, 22.651], [7.349, 1.758, 14.292], [9.848, 3.557, 21.052], [7.05, 1.827, 24.237], [5.966, 8.988, 20.546], [3.505, 0.262, 19.058], [0.688, 5.236, 20.578], [0.442, 1.998, 20.519], [3.238, 3.49, 19.484], [4.384, 3.58, 23.139], [6.063, 1.821, 20.489], [2.947, 7.079, 24.66], [5.798, 8.827, 22.652], [4.576, 0.122, 20.907], [9.636, 0.08, 23.134], [7.05, 5.329, 24.237], [3.27, 8.829, 22.846], [0.507, 3.581, 24.605], [4.385, 7.081, 23.136], [5.757, 0.08, 24.608], [0.506, 0.079, 24.607], [1.433, 6.337, 16.311], [8.662, 10.387, 19.183], [9.901, 5.226, 19.027], [9.636, 7.08, 23.134], [4.648, 2.897, 12.428], [5.612, 8.18, 13.553], [9.743, 8.682, 15.322], [7.566, 8.6, 19.41], [5.04, 9.283, 18.746], [5.874, 10.328, 17.058], [0.834, 0.542, 16.014], [1.62, 5.509, 13.297], [2.913, 1.376, 14.842], [6.437, 3.623, 14.141], [9.275, 0.968, 13.958], [0.353, 5.201, 17.25], [6.278, 8.77, 16.213], [3.379, 7.15, 18.048], [6.747, 3.956, 17.309], [8.784, 10.406, 17.114], [0.208, 3.576, 16.389], [0.909, 10.418, 12.657], [1.803, 4.734, 18.557]]}, "structure_after_r2SCAN": {"cell_angstrom": [10.5, 10.5, 30.0], "elements": "O O O O Si O O Si O O O Si O O Si O O Si O O O O O O O O O O Si O Si O Si O O Si O Si O O O O Si O Si O O Si O O Si Si Si O O Si O O O O O Si Si O Si Si O Si Si Si O O O O O O O O O O O Hf Hf O Hf Hf O O O O O O O O O O O O O Hf O Hf O Hf O O O Hf O O O O Hf O O O O O Hf O Hf O Hf Hf Hf Hf Hf Hf Hf Hf O O O Hf Hf O O Hf O O O Hf O Hf O Ra Ra O O Ta O Ra Ra O O Ta O Ra Ra O O O O", "tags": "1011110101001111001100110100100110001000100101010101011100000001010010011121111122212121112221212222221212111222111122121121111121221222222211121111111111111111111", "positions_angstrom": [[1.118, 1.883, 9.976], [8.316, 8.392, 5.516], [6.259, 4.006, 10.603], [3.173, 9.75, 13.318], [4.863, 4.156, 13.384], [8.208, 7.509, 12.423], [6.318, 6.711, 5.337], [5.579, 2.648, 11.138], [1.421, 1.264, 5.591], [6.404, 10.23, 10.465], [6.534, 1.057, 6.016], [5.37, 5.598, 6.029], [3.919, 9.7, 10.237], [4.289, 5.402, 9.833], [7.363, 0.302, 11.63], [10.446, 2.467, 12.15], [9.181, 1.003, 5.657], [1.27, 0.757, 8.888], [8.948, 0.393, 11.373], [9.544, 3.579, 9.864], [0.269, 9.429, 5.792], [5.67, 9.144, 5.824], [6.988, 10.306, 13.109], [3.117, 7.531, 8.982], [2.613, 5.385, 7.632], [6.516, 6.708, 10.583], [7.86, 4.992, 8.193], [8.038, 2.604, 7.374], [5.564, 5.448, 10.816], [3.978, 0.631, 5.792], [2.709, 4.539, 6.248], [9.088, 6.135, 10.183], [2.619, 8.746, 9.943], [3.137, 3.019, 6.545], [5.168, 0.045, 8.089], [8.206, 8.943, 8.416], [1.42, 9.729, 9.452], [0.126, 0.5, 6.175], [1.202, 4.577, 5.656], [2.591, 0.856, 7.961], [3.735, 4.395, 14.46], [9.595, 8.329, 7.838], [6.825, 8.054, 6.098], [5.028, 5.499, 12.386], [2.78, 1.459, 6.46], [4.869, 1.739, 10.028], [8.992, 4.563, 5.854], [8.092, 7.231, 10.876], [10.44, 6.802, 5.863], [6.86, 1.89, 11.828], [10.389, 5.257, 6.336], [1.786, 9.143, 12.802], [3.793, 6.082, 8.473], [1.077, 8.079, 13.732], [1.355, 4.373, 10.969], [9.984, 0.955, 12.527], [3.939, 5.173, 5.36], [8.042, 10.459, 7.851], [7.034, 8.044, 7.727], [0.086, 0.824, 7.787], [4.993, 6.322, 7.43], [9.786, 8.22, 6.222], [7.77, 4.099, 6.844], [8.247, 8.605, 9.983], [9.235, 4.966, 9.063], [5.053, 0.167, 9.663], [6.305, 4.276, 6.185], [5.329, 0.082, 6.466], [0.399, 3.168, 10.706], [7.97, 1.132, 6.739], [10.423, 5.112, 7.971], [2.139, 8.244, 11.413], [7.922, 2.476, 15.728], [1.637, 1.62, 18.856], [5.316, 6.964, 24.171], [9.281, 6.891, 20.51], [4.119, 3.427, 20.647], [9.585, 8.568, 18.446], [1.421, 3.505, 20.53], [9.671, -0.068, 20.465], [8.079, 1.712, 22.409], [1.359, 8.709, 23.798], [3.945, -0.039, 22.698], [6.837, 0.075, 20.382], [9.193, 3.462, 22.698], [5.374, 5.109, 20.051], [5.357, 5.207, 22.215], [8.768, 6.214, 16.587], [5.577, 1.074, 15.238], [4.082, 4.875, 18.516], [7.758, 6.958, 24.224], [2.506, -0.04, 24.222], [2.83, 5.211, 22.41], [4.178, 1.975, 18.524], [0.066, 6.962, 24.17], [9.404, 1.527, 18.392], [5.316, 3.46, 24.173], [0.108, 8.708, 22.212], [2.507, 3.46, 24.225], [1.358, 5.21, 23.797], [7.758, -0.04, 24.222], [6.611, 8.709, 23.799], [6.403, 0.756, 18.065], [1.359, 1.708, 23.798], [4.607, 7.044, 20.479], [0.107, 5.211, 22.211], [1.749, 9.294, 19.086], [0.252, 8.488, 20.079], [3.548, 0.061, 16.629], [2.83, 1.711, 22.409], [8.081, 8.709, 22.408], [8.078, 5.211, 22.408], [8.331, 6.842, 18.526], [6.629, 5.903, 18.745], [6.512, 3.398, 19.705], [1.331, 6.797, 19.933], [7.757, 3.462, 24.225], [5.357, 1.702, 22.216], [9.601, 1.414, 16.321], [0.106, 1.701, 22.214], [7.102, 1.77, 14.161], [9.402, 3.431, 20.62], [6.609, 1.708, 23.8], [5.531, 8.881, 20.096], [3.049, 0.158, 18.614], [0.241, 5.127, 20.137], [-0.002, 1.875, 20.088], [2.787, 3.389, 19.08], [3.944, 3.461, 22.702], [5.628, 1.708, 20.023], [2.507, 6.96, 24.223], [5.358, 8.708, 22.215], [4.123, 0.018, 20.477], [9.195, -0.039, 22.696], [6.61, 5.21, 23.8], [2.83, 8.71, 22.408], [0.066, 3.462, 24.167], [3.945, 6.962, 22.699], [5.317, -0.039, 24.171], [0.066, -0.04, 24.17], [0.946, 6.183, 15.926], [8.229, 10.268, 18.721], [9.441, 5.099, 18.611], [9.195, 6.961, 22.696], [4.472, 2.959, 12.29], [5.352, 8.275, 13.191], [9.298, 8.476, 14.916], [7.118, 8.483, 18.952], [4.604, 9.19, 18.329], [5.452, 10.265, 16.666], [0.633, 0.433, 15.802], [1.48, 5.578, 13.173], [2.6, 1.493, 14.56], [6.288, 3.658, 13.965], [9.157, 1.095, 13.922], [-0.112, 5.016, 16.834], [5.877, 8.732, 15.789], [2.882, 7.093, 17.669], [6.18, 3.904, 16.895], [8.335, 10.322, 16.67], [-0.066, 3.401, 15.943], [0.761, 10.456, 12.574], [1.33, 4.623, 18.17]]}, "run_times": ["melt and quench of 2 cells with the learned potential PET-MAD, 64 runs (163 atoms): 2,093 to 5,482 s each on 4 vCPUs (AMD EPYC, Intel Xeon).", "r²SCAN relaxation, 128 runs (163 atoms): 359 to 2,235 s each on 16 vCPUs (AMD EPYC, Intel Xeon).", "HSE06 single point, 4 runs (163 atoms): 521 to 1,198 s each on 16 vCPUs (AMD EPYC, Intel Xeon)."]}